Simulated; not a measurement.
{"formula": "RbLi4Ag3Cl12", "space_group": "Im-3", "property": "magnetic ground state among collinear orders", "method": {"name": "r²SCAN", "program": "dft", "known_error": "On oxides and halides that come out as metals without a U in our tests, it told rightly whether a magnet has a net moment or is an antiferromagnet in 25 of 44, and gave moments to 32 of 38 that have no magnetic order. Its competing phases and elements may have used any of our builds. Put on one zero, their energies agreed within 0.13 meV per atom in nine of ten, but about one magnetic run in fifty ended in another state."}, "notes": ["The moments are spins alone, and a site's is that within a sphere whose radius is about 0.4 of its atom's shortest bond.", "The polarisation is averaged over about 0.1 eV.", "Without a U, r²SCAN can turn an insulating oxide or halide with moments into a metal.", "r²SCAN can give a metal moments that are too large, or that the real one lacks, and can choose the wrong order."], "caution": "Some of these results are doubtful; see the notes after them.", "structure": {"cell": {"a": 9.529}, "sites": [["Rb", "2a", 0, 0, 0], ["Li", "8c", 0.25, 0.25, 0.25], ["Ag", "6b", 0, 0.5, 0.5], ["Cl", "24g", 0, 0.1756, 0.317]], "relaxed_in": "r²SCAN", "starting_structure": "a calculated one from the Alexandria database"}, "values": {"magnetic_order": "ferromagnetic", "kind_of_order_is_decided_in_this_method": false, "net_moment_μB_per_formula_unit": 2.0, "magnetisation_T": 0.054, "site_moments_μB": {"Ag": 0.25, "Cl": 0.09}, "spin_polarisation_at_fermi_level_percent": 100, "whole_band_gap_of_the_insulating_spin_eV": 1.37, "list_of_orders": [{"order": "parallel spins", "energy_meV_per_magnetic_atom": 0}, {"order": "spins opposed in 2/3 of the Ag–Ag pairs at 4.76 Å", "energy_meV_per_magnetic_atom": 1.1}, {"order": "spins opposed in all of the Ag–Ag pairs at 4.76 Å", "energy_meV_per_magnetic_atom": 1.5}, {"order": "spins opposed in 1/3 of the Ag–Ag pairs at 4.76 Å", "energy_meV_per_magnetic_atom": 1.7}]}, "ground_state": {"method": "r²SCAN", "program": "dft", "energy_above_hull_meV_per_atom": 24}, "notes_on_the_results": {"notes": ["By their coarse meshes of k-points, the list's energies can be several meV off.", "The magnetic order is undecided, since the lowest states are too close to rank with confidence. One of them has a net moment of 0.7 μB per formula unit, and the values are for another.", "This is the lowest state found from five collinear starts. The list's distances and energies, per Ag, are from rougher runs with fewer k-points, on the structure relaxed from parallel spins. With the full k-points, and relaxed only where that promised a gain, the best other state lies 1.1 meV per Ag higher. The list leaves out the state without moments, which lies at +78.", "The ground state's Fermi level lies less than 0.1 eV above a gap of about 0.9 eV, with 2 electrons between them for every 20 atoms, and less than 0.1 eV below a gap of about 0.4 eV, with 1 hole between them for every 20 atoms. It is a half-metal, with its gap in the minority spin."]}}